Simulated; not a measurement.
{"formula": "Li3LaBi2", "space_group": "P-3m1", "property": "Bader charges", "method": {"name": "r²SCAN, with Bader's analysis of the density", "program": "our DFT code", "known_error": "In our tests on over 100 crystals, our DFT code's and VASP's mean charges of an element differed by 0.01 e in the median, and by about 0.3 e at most, in perchlorates, where our DFT code's match a calculation with all the electrons."}, "notes": ["A Bader charge is not an oxidation state: in a salt it's usually smaller, and in an alloy it also counts how the atoms share the space.", "Our own script averages the atoms' charges, and gives any maximum of the density on a bond between two like atoms of a non-metal or metalloid to those atoms.", "The values leave out spin–orbit coupling.", "The remaining notes are on the crystal's structure and ground state.", "Without spin–orbit coupling, the gap in r²SCAN of a compound of Pb, Bi or Po can be far wider than the real one, as it is in PbTe and Bi₂Te₃.", "With spin–orbit coupling a gap in r²SCAN is usually too narrow, so it needn't be nearer the real one than the gap without."], "structure": {"cell": {"a": 4.733, "c": 7.604}, "sites": [["Li", "1a", 0, 0, 0], ["Li", "2d", "1/3", "2/3", 0.1416], ["La", "1b", 0, 0, 0.5], ["Bi", "2d", "1/3", "2/3", 0.7563]], "relaxed_in": "r²SCAN", "starting_structure": "a measured one from the Crystallography Open Database"}, "values": {"mean_charges_e": {"Li": 0.86, "La": 1.56, "Bi": -2.07}, "mean_basin_volumes_Å3": {"Li": 4.1, "La": 25.4, "Bi": 54.9}}, "ground_state": {"method": "r²SCAN", "program": "our DFT code", "energy_above_hull_meV_per_atom": 0, "magnetic_order": "none"}, "run_times": {"this_property": ["Our DFT code, r²SCAN single point with Bader charges (6 atoms, 288 k-points): 7 s on 4 vCPUs (AMD EPYC)."]}}